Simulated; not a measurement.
{"material": "amorphous SiO₂/largely crystalline HfO₂ with an oxide layer of 50% U and 50% Zr", "family": "dipole layers between amorphous silica and largely crystalline hafnia", "design": {"dopant": "U", "codopant": "Zr", "share": 50}, "added_cations_1e14_per_cm2": {"U": 3.63, "Zr": 3.63}, "method": "Learned potentials made this structure. NEP89 quenched the two films, and PET-MAD relaxed them, and then, with every mass set to 25 u, melted the middle of the stack at 5000 K, held it at 3200 K for 4.5 ps, cooled it to 1400 K in 9 ps and then to 100 K, and relaxed it. r²SCAN at 500 eV (PAW, Γ point, dipole correction) then relaxed it for up to 12 steps, towards 0.12 eV/Å. Atoms tagged 0 stayed where the potentials put them, and those tagged 2 moved as one body. The undoped stacks' and crystalline oxides' values were calculated beforehand in the DFT code, with the same PAW files. A threshold shift is the vacuum step of a blank, which is the same stack with a layer of HfO₂, less this stack's.", "check_against_measurements": "This method missed its check: for six elements, differences between mean shifts were 0.32 V off, where 0.25 was allowed and predicting no change gives 0.44. That supports a large change's direction, and not its size. The other quantities are unchecked. No measured shift was compared for U. No measured shift was compared for Zr.", "limits": "There is no silicon channel, gate metal or fixed charge, and the layer was put at the interface by hand. The potentials have no explicit long-range electrostatics. PET-MAD's energies favour large dipoles more than r²SCAN's do, so it probably exaggerates differences between layers. The slab's free faces can set its gap. The melt's height is fixed by an assumed volume for each oxide, which the added thickness mostly repeats.", "note": "This is one small glass. Its step scatters from glass to glass by 0.6 to 1.2 V, depending on the layer, so only the mean of many is a prediction. A state's shares are as the DFT code divides it among the atoms, and another division would give other shares.", "zero_of_the_shifts": "The blank only adds HfO₂ to HfO₂, which should shift nothing, yet its vacuum step lies 0.26 ± 0.05 V from that of the stack with no layer, for an unknown cause. So the zero of these shifts is unsure by about that much, and those from the blank were mostly more negative than the measured ones. This layer's mean shift is negative from the blank and positive from the stack with no layer, so the calculation doesn't show which way it moves a threshold.", "threshold_shift_of_all_cells_V": {"mean": -0.184, "standard_error": 0.067, "cells": 123, "mean_from_the_stack_with_no_layer": 0.084}, "r2SCAN": {"vacuum_step_hafnia_less_silica_eV": -1.2, "slab_gap_eV": 1.667, "highest_filled_state_shares": {"O": 0.96, "Si": 0.0, "Hf": 0.04, "Zr": 0.0, "U": 0.0}, "lowest_empty_state_shares": {"O": 0.08, "Si": 0.0, "Hf": 0.0, "Zr": 0.0, "U": 0.92}, "threshold_shift_V": -0.44, "largest_force_left_eV_per_angstrom": 0.131, "dopants": {"U": {"effective_coordination_number": 4.5, "oxygen_bond_angstrom": 2.01, "share_of_its_oxygens_on_Si": 0.06, "share_of_its_oxygens_on_Hf": 0.67}, "Zr": {"effective_coordination_number": 5.28, "oxygen_bond_angstrom": 2.073, "share_of_its_oxygens_on_Si": 0.44, "share_of_its_oxygens_on_Hf": 0.39}}, "Si_O_Si_bridges": 43, "oxygens_on_one_Si": 10, "O_O_bonds": 0}, "HSE06_on_that_structure": {"vacuum_step_hafnia_less_silica_eV": -1.288, "slab_gap_eV": 3.085}, "structure_from_the_learned_potentials": {"cell_angstrom": [10.5, 10.5, 30.0], "elements": "O O Si O Si O Si O O O O Si O Si O O Si O O O O O O Si O O O O Si O O O Si Si Si O O Si O O Si O Si O O Si Si O O Si O Si Si O Si Si O O O O O O O O O O O Si O O Si Si O O Hf Hf O O O Hf Hf O O O O Hf Hf O Hf O Hf Hf O O O O O O O Hf Hf O O O O O O O O O Hf Hf O O O Hf Hf O O Hf O Hf O O O O Hf O Hf Hf O Hf Hf O O O O O Hf O Hf O O O O O O O Zr Zr Zr Zr O O O O U O U O O O U U O O O O O O O O", "tags": "0000110011101101010100000011000010000101101100111010111101000110010010101112212211121221222121112122111121111221121212222122211122211222121212211111111111111111111111111111", "positions_angstrom": [[2.664, 7.051, 7.598], [5.564, 3.476, 8.07], [6.219, 0.589, 7.1], [2.446, 10.055, 9.01], [3.362, 0.785, 12.79], [8.812, 0.768, 10.325], [6.163, 3.412, 6.569], [1.375, 8.033, 5.565], [7.192, 10.287, 12.847], [6.608, 6.871, 10.197], [7.215, 3.057, 17.104], [8.824, 4.387, 7.387], [5.018, 6.312, 12.422], [5.915, 3.292, 11.49], [7.292, 1.156, 8.212], [9.355, 8.795, 11.44], [5.41, 6.345, 6.076], [4.044, 7.08, 9.98], [6.736, 7.254, 5.766], [0.538, 10.353, 10.308], [0.376, 8.959, 7.817], [8.032, 5.595, 8.067], [9.531, 3.603, 8.627], [0.558, 3.048, 8.649], [3.46, 4.846, 8.648], [6.916, 9.828, 6.365], [3.586, 1.632, 14.157], [6.711, 2.103, 10.77], [0.179, 8.973, 6.218], [4.008, 6.889, 5.382], [3.392, 2.081, 8.67], [5.607, 4.732, 5.752], [1.566, 3.038, 11.62], [7.649, 8.38, 6.557], [3.836, 6.4, 8.525], [9.908, 4.815, 6.246], [5.872, 1.86, 6.102], [9.763, 10.374, 11.265], [5.21, 6.528, 7.674], [1.009, 7.871, 10.108], [4.241, 3.094, 14.344], [7.77, 8.082, 8.167], [5.266, 7.175, 11.06], [9.201, 6.635, 10.052], [9.162, 8.438, 5.919], [3.307, 0.58, 8.047], [7.865, 6.792, 9.157], [3.211, 8.86, 15.978], [2.366, 4.44, 11.594], [0.934, 4.253, 6.141], [2.373, 1.666, 11.876], [4.21, 3.451, 8.933], [7.323, 0.956, 9.826], [6.473, 10.134, 10.246], [1.079, 9.271, 9.259], [5.991, 10.089, 11.796], [0.987, 2.714, 5.519], [4.655, 3.528, 10.502], [1.383, 4.032, 7.67], [1.86, 5.415, 5.508], [4.829, 0.07, 7.796], [0.908, 2.877, 10.175], [9.577, 8.874, 14.913], [2.594, 0.757, 6.592], [7.766, 3.491, 6.588], [6.993, 4.46, 11.68], [0.278, 0.039, 5.712], [2.464, 6.873, 5.978], [5.237, 8.629, 11.848], [0.528, 1.597, 7.901], [10.198, 7.467, 11.01], [1.073, 1.298, 6.371], [8.68, 6.802, 16.238], [9.048, 8.669, 18.548], [9.369, 5.198, 20.432], [2.371, 8.695, 24.198], [0.901, 8.698, 22.804], [2.606, 7.176, 13.77], [8.872, 8.706, 22.597], [2.373, 1.693, 24.197], [8.716, 8.481, 20.458], [5.11, 0.072, 21.04], [2.712, 1.46, 17.202], [1.226, 10.446, 24.618], [4.858, 6.705, 20.858], [2.372, 5.191, 24.195], [10.289, 3.444, 23.082], [10.109, 7.071, 20.978], [7.626, 5.196, 24.182], [3.67, 6.943, 24.568], [5.035, 6.945, 23.092], [3.933, 1.683, 20.455], [3.669, 10.444, 24.573], [7.693, 0.289, 16.239], [3.333, 8.165, 18.844], [0.834, 10.174, 17.296], [8.872, 1.695, 22.6], [6.096, 5.508, 15.41], [0.904, 5.193, 22.799], [5.033, 10.445, 23.094], [2.888, 4.823, 20.421], [4.88, 3.617, 20.993], [4.904, 2.172, 18.676], [1.777, 3.754, 17.153], [3.618, 8.699, 22.612], [3.092, 0.07, 19.568], [1.138, 5.332, 19.515], [7.738, 7.033, 13.219], [2.454, 2.961, 20.116], [6.148, 8.696, 22.798], [5.036, 3.444, 23.092], [0.515, 5.302, 17.568], [9.862, 3.8, 16.517], [6.15, 1.693, 22.805], [6.475, 5.539, 18.223], [10.291, 6.945, 23.08], [6.22, 5.15, 20.172], [8.923, 6.948, 24.55], [6.479, 10.443, 24.616], [7.625, 8.696, 24.184], [8.876, 5.197, 22.597], [2.848, 9.982, 17.59], [1.225, 3.445, 24.618], [8.921, 10.448, 24.56], [3.622, 1.692, 22.611], [5.107, 10.083, 17.865], [10.061, 8.634, 16.907], [9.203, 5.329, 18.414], [7.627, 1.694, 24.188], [10.287, 10.448, 23.085], [3.67, 3.44, 24.568], [0.63, 1.908, 17.113], [8.974, 1.817, 20.351], [6.15, 5.196, 22.798], [6.48, 3.448, 24.613], [1.228, 6.942, 24.613], [7.391, 1.084, 19.27], [8.92, 3.447, 24.553], [9.808, 3.322, 14.504], [3.622, 5.191, 22.611], [3.695, 3.306, 17.499], [0.904, 1.696, 22.803], [6.481, 6.947, 24.611], [5.358, 3.318, 13.122], [2.911, 9.808, 13.189], [9.566, 10.406, 20.89], [0.355, 5.392, 14.668], [4.793, 0.669, 12.024], [9.399, 6.903, 14.203], [1.794, 5.342, 13.267], [6.634, 5.417, 13.4], [8.62, 0.348, 14.173], [0.567, 3.387, 12.885], [10.16, 3.407, 21.027], [3.171, 4.299, 14.324], [8.383, 4.861, 14.502], [4.06, 8.301, 14.201], [10.054, 1.893, 18.709], [6.478, 1.136, 17.512], [0.124, 6.673, 12.372], [0.827, 7.17, 17.038], [4.817, 3.024, 15.878], [7.667, 5.057, 16.688], [4.753, 8.802, 19.906], [3.945, 4.872, 18.783], [5.534, 9.205, 14.653], [7.686, 6.49, 20.534], [10.371, 1.51, 15.328], [7.73, 3.803, 20.299], [9.985, 0.48, 12.716], [6.64, 8.816, 20.024], [8.214, 2.257, 14.063]]}, "structure_after_r2SCAN": {"cell_angstrom": [10.5, 10.5, 30.0], "elements": "O O Si O Si O Si O O O O Si O Si O O Si O O O O O O Si O O O O Si O O O Si Si Si O O Si O O Si O Si O O Si Si O O Si O Si Si O Si Si O O O O O O O O O O O Si O O Si Si O O Hf Hf O O O Hf Hf O O O O Hf Hf O Hf O Hf Hf O O O O O O O Hf Hf O O O O O O O O O Hf Hf O O O Hf Hf O O Hf O Hf O O O O Hf O Hf Hf O Hf Hf O O O O O Hf O Hf O O O O O O O Zr Zr Zr Zr O O O O U O U O O O U U O O O O O O O O", "tags": "0000110011101101010100000011000010000101101100111010111101000110010010101112212211121221222121112122111121111221121212222122211122211222121212211111111111111111111111111111", "positions_angstrom": [[2.664, 7.051, 7.598], [5.564, 3.476, 8.07], [6.219, 0.589, 7.1], [2.446, 10.055, 9.01], [3.296, 0.818, 12.647], [8.771, 0.504, 10.246], [6.163, 3.412, 6.569], [1.375, 8.033, 5.565], [7.138, 10.178, 12.738], [6.613, 6.875, 10.194], [7.15, 2.821, 17.002], [8.824, 4.387, 7.387], [5.035, 6.254, 12.354], [5.944, 3.21, 11.461], [7.292, 1.156, 8.212], [9.512, 8.711, 11.606], [5.41, 6.345, 6.076], [4.026, 7.092, 9.967], [6.736, 7.254, 5.766], [0.56, 10.308, 10.338], [0.376, 8.959, 7.817], [8.032, 5.595, 8.067], [9.531, 3.603, 8.627], [0.558, 3.048, 8.649], [3.46, 4.846, 8.648], [6.916, 9.828, 6.365], [3.439, 1.71, 13.987], [6.787, 2.017, 10.799], [0.179, 8.973, 6.218], [4.008, 6.889, 5.382], [3.392, 2.081, 8.67], [5.607, 4.732, 5.752], [1.621, 3.092, 11.58], [7.649, 8.38, 6.557], [3.836, 6.4, 8.525], [9.908, 4.815, 6.246], [5.872, 1.86, 6.102], [9.777, 10.304, 11.279], [5.21, 6.528, 7.674], [1.051, 7.835, 10.084], [4.276, 3.05, 14.314], [7.77, 8.082, 8.167], [5.252, 7.154, 11.028], [9.202, 6.669, 10.042], [9.162, 8.438, 5.919], [3.307, 0.58, 8.047], [7.865, 6.793, 9.145], [2.977, 8.883, 15.743], [2.492, 4.439, 11.662], [0.934, 4.253, 6.141], [2.35, 1.667, 11.678], [4.21, 3.451, 8.933], [7.306, 0.868, 9.799], [6.356, 10.098, 10.16], [1.092, 9.253, 9.252], [5.914, 10.065, 11.714], [0.987, 2.714, 5.519], [4.682, 3.456, 10.492], [1.383, 4.032, 7.67], [1.86, 5.415, 5.508], [4.829, 0.07, 7.796], [0.887, 3.013, 10.18], [9.443, 8.866, 14.758], [2.594, 0.757, 6.592], [7.766, 3.491, 6.588], [7.018, 4.396, 11.581], [0.278, 0.039, 5.712], [2.464, 6.873, 5.978], [5.151, 8.614, 11.814], [0.528, 1.597, 7.901], [10.272, 7.398, 10.997], [1.073, 1.298, 6.371], [8.924, 6.638, 16.107], [8.709, 8.551, 18.338], [8.987, 5.085, 20.21], [2.038, 8.603, 23.934], [0.568, 8.606, 22.541], [2.618, 7.214, 13.524], [8.538, 8.614, 22.334], [2.04, 1.601, 23.934], [8.363, 8.369, 20.222], [4.868, 0.018, 20.762], [2.468, 1.363, 17.04], [0.892, 10.354, 24.355], [4.434, 6.528, 20.539], [2.039, 5.099, 23.932], [9.956, 3.352, 22.818], [9.772, 6.939, 20.697], [7.293, 5.104, 23.918], [3.337, 6.852, 24.304], [4.702, 6.853, 22.828], [3.628, 1.654, 20.203], [3.336, 10.352, 24.309], [7.546, 0.141, 16.098], [3.164, 8.067, 18.489], [0.52, 10.211, 17.157], [8.539, 1.603, 22.336], [6.204, 5.151, 15.259], [0.571, 5.102, 22.535], [4.7, 10.353, 22.831], [2.834, 4.965, 20.063], [4.587, 3.509, 20.746], [4.73, 2.016, 18.486], [1.575, 3.755, 16.835], [3.285, 8.607, 22.348], [2.788, -0.066, 19.398], [1.34, 5.506, 18.988], [7.635, 7.103, 13.24], [2.406, 3.007, 19.406], [5.814, 8.604, 22.535], [4.703, 3.352, 22.828], [0.431, 5.475, 17.099], [9.634, 3.722, 16.208], [5.816, 1.601, 22.542], [6.527, 5.502, 17.904], [9.958, 6.854, 22.817], [5.914, 5.023, 19.811], [8.589, 6.856, 24.286], [6.146, 10.351, 24.353], [7.291, 8.605, 23.92], [8.542, 5.105, 22.333], [2.479, 9.871, 17.398], [0.892, 3.353, 24.355], [8.588, 10.356, 24.297], [3.288, 1.6, 22.348], [4.848, 9.99, 17.689], [9.803, 8.624, 16.769], [9.218, 5.172, 18.189], [7.294, 1.602, 23.924], [9.954, 10.356, 22.821], [3.336, 3.349, 24.304], [0.425, 1.898, 16.944], [8.694, 1.687, 20.085], [5.816, 5.104, 22.534], [6.147, 3.357, 24.349], [0.895, 6.851, 24.35], [7.162, 0.903, 18.976], [8.587, 3.355, 24.289], [9.636, 3.143, 14.211], [3.288, 5.099, 22.348], [3.417, 3.222, 17.388], [0.57, 1.604, 22.539], [6.148, 6.855, 24.348], [5.387, 3.261, 13.085], [2.783, 9.846, 13.008], [9.272, 10.298, 20.632], [0.554, 5.55, 14.845], [4.762, 0.677, 11.967], [9.397, 6.908, 14.038], [1.884, 5.314, 13.354], [6.675, 5.378, 13.264], [8.482, 0.248, 14.116], [0.638, 3.416, 12.869], [9.867, 3.341, 20.753], [3.321, 4.358, 14.418], [8.546, 4.89, 14.152], [3.961, 8.426, 14.048], [9.824, 1.862, 18.504], [6.182, 1.046, 17.242], [0.157, 6.506, 12.315], [0.802, 7.436, 17.028], [4.748, 2.744, 15.862], [7.742, 4.824, 16.551], [4.407, 8.802, 19.7], [4.103, 4.805, 18.504], [5.231, 9.589, 14.543], [7.33, 6.365, 20.264], [10.171, 1.419, 15.175], [7.408, 3.683, 19.974], [9.879, 0.57, 12.67], [6.303, 8.627, 19.737], [7.994, 2.19, 13.929]]}, "run_times": ["melt and quench of 2 cells with the learned potential PET-MAD, 64 runs (172 atoms): 4,223 to 6,069 s each on 4 vCPUs (AMD EPYC).", "r²SCAN relaxation, 127 runs (172 atoms): 439 to 5,403 s each on 16 vCPUs (AMD EPYC, Intel Xeon).", "HSE06 single point, 4 runs (172 atoms): 706 to 1,193 s each on 16 vCPUs (AMD EPYC, Intel Xeon)."]}